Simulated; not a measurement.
{"formula": "AgZrO(PO4)", "space_group": "C2/c", "property": "band gap under pressure", "method": {"name": "r²SCAN, from cells of slightly less and more volume with the shape and atoms relaxed, at 0 K", "program": "dft", "known_error": "In our tests of r²SCAN on nine mostly stiff crystals without moments, the gap's dE/d ln V was on average 1.0 eV from the measured one and its dE/dP 7 meV per GPa, though a soft crystal's error per GPa can be many times that."}, "notes": ["The remaining notes are on the crystal's structure and ground state.", "r²SCAN puts Cu's and Ag's filled d levels too high, so such a compound's gap is typically 0.8 to 1.5 eV too narrow, and can close."], "caution": "Some of these results are doubtful; see the notes after them.", "structure": {"cell": {"a": 7.148, "b": 8.741, "c": 7.641, "beta": 116.9}, "sites": [["Ag", "4e", 0, 0.3264, 0.25], ["Zr", "4a", 0, 0, 0], ["P", "4e", 0, 0.6748, 0.25], ["O", "4e", 0, 0.0749, 0.25], ["O", "8f", 0.0736, 0.224, 0.6281], ["O", "8f", 0.1792, 0.4317, 0.8863]], "relaxed_in": "r²SCAN", "starting_structure": "a calculated one from the Alexandria database"}, "values": {"gap_slope_with_pressure_meV_per_GPa": -8.3, "gap_slope_with_log_volume_eV": 0.68, "least_direct_gap_slope_with_log_volume_eV": 0.77, "hydrostatic_bulk_modulus_GPa": 82.0}, "ground_state": {"method": "r²SCAN", "program": "dft", "energy_above_hull_meV_per_atom": 39, "band_gap_eV": 3.45, "magnetic_order": "none"}, "notes_on_the_results": {"notes": ["With 2% less and more volume (steps of 0.02 in ln V), and the shape and atoms relaxed, the pressure changes by +1.67 and −1.61 GPa, which is a bulk modulus of 82.0 GPa. Each 1% of volume changes a by 0.76%, b by −0.02% and c by 0.43%, and the angles too.", "The r²SCAN gap changes by −14 meV when squeezed and by +13 meV when stretched, so dE/d ln V is 0.68 eV and dE/dP is −8.3 meV per GPa.", "The least direct gap changes by −14 meV when squeezed and by +17 meV when stretched, so its dE/d ln V is 0.77 eV and its dE/dP is −9.4 meV per GPa.", "A slope of under 1 eV in the volume is within the method's error, so even its sign is unsure."]}, "run_times": {"this_property": ["r²SCAN relaxation in a fixed cell, 7 runs (16 atoms, 175 k-points): from 11 s (3 steps) to 22 s (5 steps) on 16 vCPUs (AMD EPYC), summing to 2.0 min.", "r²SCAN single point with band energies, 3 runs (16 atoms): from 7 s (48 k-points, bands at 59 k-points) to 9 s (45 k-points, bands at 59 k-points) on 16 vCPUs (AMD EPYC), summing to 24 s.", "Together these used 39 vCPU-minutes."]}}